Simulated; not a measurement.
{"formula": "ZrFe2Zn20", "space_group": "Fd-3m", "property": "surface energy and work function", "of": {"face": "(1 0 0)", "terminations": ["4 Zn, with Zn at 0.67 Å beneath it as cut", "2 Zn, with ZrZn4 at 0.70 Å beneath it as cut"]}, "method": {"name": "r²SCAN on a slab", "program": "dft", "known_error": "In our r²SCAN tests on four faces of Fe and Ni, work functions were 0.25 to 1.0 eV too low, and Fe's mean surface energy matched measurement; other magnets' are untested."}, "notes": ["The slab was started in the crystal's magnetic order, and no other was tried at the face.", "The surface stress is rough: in our test on one face of a metal, it went from 0.8 to 1.9 N/m with the mesh and the thickness.", "The moments are sizes, for each element's outermost atoms, however deep those lie. Each is within a sphere whose radius is about 0.4 of its atom's shortest bond, so a change in that bond at the face changes the value by that alone.", "The slab's two sides differ, so its energy and stress are their means, and any pair of numbers is in the order of the terminations.", "The slab is bare and stoichiometric. A learned potential (PET-OMat) chose its cut and starting positions, from which r²SCAN relaxed it, with its middle held. A reconstruction may have been missed, and no other thickness was tried.", "The remaining notes are on the crystal's structure and ground state.", "r²SCAN can give a metal moments that are too large, or that the real one lacks, and can choose the wrong order."], "caution": "The crystal's structure or ground state is in some doubt; see the notes after the results.", "structure": {"origin_choice": 2, "cell": {"a": 13.786}, "sites": [["Zr", "8a", 0.125, 0.125, 0.125], ["Fe", "16d", 0.5, 0.5, 0.5], ["Zn", "16c", 0, 0, 0], ["Zn", "48f", 0.4888, 0.125, 0.125], ["Zn", "96g", 0.0596, 0.0596, 0.3245]], "relaxed_in": "r²SCAN", "starting_structure": "a calculated one from the Materials Project", "slab": {"atoms": 92, "thickness_A": 13.8, "surface_cell": {"a": 9.75, "b": 9.75, "gamma": 90.0}}}, "values": {"mean_surface_energy_J_per_m2": 1.44, "work_function_eV": [4.35, 4.01], "mean_tensile_surface_stress_averaged_over_directions_N_per_m": 1.4, "outer_atoms_move_out_from_slab_middle_A": [{"Zn": -0.13}, {"Zn": -0.15}], "moment_within_spheres_of_topmost_atoms_μB": [{"Fe": 2.65}, {"Fe": 2.21}], "their_moment_within_spheres_in_the_crystal_μB": [{"Fe": 1.98}, {"Fe": 1.98}]}, "ground_state": {"method": "r²SCAN", "program": "dft", "energy_above_hull_meV_per_atom": 0, "magnetic_order": "ferromagnetic", "kind_of_order_is_decided_in_this_method": false}, "notes_on_the_results": {"notes": ["The cut breaks 40.0 Zn–Zn (2.55 to 2.94 Å), 10.5 Zr–Zn (2.98 to 3.03 Å) and 6.3 Fe–Zn (2.44 to 2.68 Å) bonds per nm², for the two new faces together.", "Another cut of this face gives 1.4 J/m², as the mean of its two sides.", "Another cut of this face gives 1.41 J/m².", "The remaining notes are on the crystal's structure and ground state.", "The magnetic order is undecided, since the lowest states are too close to rank with confidence."]}, "run_times": {"this_property": ["The learned potential PET-OMat, first guess at the structure, which DFT may not use (46 atoms): 10 s on 4 vCPUs (AMD EPYC).", "The learned potential PET-OMat, screening and relaxations of candidate slabs, 2 runs (at most 96 atoms): 68 s (2 faces) and 72 s (1 face) on 16 vCPUs (Intel Xeon).", "r²SCAN relaxation in a fixed cell, 5 runs (92 atoms, 16 k-points, spin-polarised, cell with vacuum): from 1.8 min (5 steps) to 32 min (9 steps) on 16 vCPUs, summing to 56 min.", "r²SCAN single point, 7 runs (spin-polarised): from 3.5 min to 16 min (both of those: 92 atoms, 36 k-points, cell with vacuum) on 16 vCPUs, summing to 60 min.", "Together these used 32 vCPU-hours.", "These runs were for 5 cuts of its faces together."]}}